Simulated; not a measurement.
{"material": "amorphous B₀.₇Sc₀.₃O₁.₅ on 4H-SiC", "family": "amorphous insulators on GaN and silicon carbide", "design": {"channel": "4H-SiC", "host": "B", "guest": "Sc", "share": 0.3, "nitrogen": 0}, "what": "one periodic stack of amorphous B₀.₇Sc₀.₃O₁.₅ and 4H-SiC(0001), with two interfaces", "formula": "Sc14B32C120H24O81Si120", "method": "Quenched from the melt with the learned potential PET-MAD, and partly relaxed in r²SCAN with the channel's inner planes held. The barriers use this stack's line-up, HSE06 edges for the channel, and dielectric-dependent PBE0 edges for the vibrating glass. The channel is two mirrored halves, whose backs are capped with hydrogen and face each other across a gap.", "check_against_measurements": {"summary": "Barriers for holes were compared with 18 photoemission values from three groups, mostly of simple oxides on GaN. A change of insulator within one group's values was 0.63 eV off, against 1.03 eV for predicting no change, but among the metal oxides alone it was hardly better than predicting no change. Barriers for electrons failed the same check (1.6 eV off, no better than no change), and oxynitrides, the interface's own dipole and the other properties are unchecked.", "properties": {"barrier for holes": {"bar": "missed, with an error in a change of 0.63 eV, where 0.5 was allowed and predicting no change gives 1.03", "least_change_taken_as_resolved": "0.65 eV"}}, "failed": {"barrier for electrons": "an error in a change of 1.63 eV, against a bar of 0.50 and 1.60 for predicting no change"}}, "known_limit": "Against 12 measured cases on GaN and SiC, ten of this method's conduction edges were within about 0.8 eV, as often high as low. MgO's was about 3 eV too low, and that of an oxide of Al and Ti 1.5 eV too high. So a change in the barrier for electrons between insulators was no better than predicting none.", "caveats": ["By our own rule, a cell is partly crystallised if its cations' strongest Bragg peak is over half a perfect crystal's. Glassy ones have 0.15 to 0.4 of it, and some lie between.", "The hybrid's gaps of these glasses can miss those of real films by about 2 eV either way. Silica's is 9.9 eV against a measured 8.9 (Afanas'ev and Stesmans, 2000), and MgO's barriers on GaN are 2.3 eV for holes and 0.1 for electrons, against a measured 1.2 and 2.8 (Supardan and colleagues, 2019)."], "quench_ps": 13.8, "partly_crystallised": false, "strongest_bragg_peak_of_the_cations": 0.158, "barriers_ev": {"electrons": 1.461, "holes": 3.633}, "r2scan_gap_at_one_k_point_ev": 2.553, "largest_force_left_ev_angstrom": 0.293, "structure_from_learned_potential": {"lattice_angstrom": [[9.228, 5.328, 0.0], [-9.228, 5.328, 0.0], [0.0, 0.0, 46.77]], "sites_fractional": [["Si", 0.9994, 0.5, 0.5858], ["Si", 0.1687, 0.8344, 0.5868], ["Si", 0.9986, 0.9973, 0.5863], ["Si", 0.1691, 0.3361, 0.5878], ["Si", 0.3326, 0.6637, 0.5863], ["Si", 0.3341, 0.1673, 0.5873], ["Si", 0.5013, 0.4991, 0.5859], ["Si", 0.663, 0.8331, 0.5837], ["Si", 0.5032, 0.9965, 0.5853], ["Si", 0.6658, 0.3305, 0.5844], ["Si", 0.8363, 0.6751, 0.5863], ["Si", 0.8335, 0.1662, 0.5859], ["C", 0.1662, 0.6661, 0.5731], ["C", 0.336, 0.0005, 0.5736], ["C", 0.1654, 0.1662, 0.574], ["C", 0.3351, 0.4993, 0.5725], ["C", 0.4967, 0.83, 0.571], ["C", 0.4999, 0.3328, 0.572], ["C", 0.6676, 0.6677, 0.5725], ["C", 0.8334, 0.9993, 0.5725], ["C", 0.6671, 0.1649, 0.5717], ["C", 0.8336, 0.5036, 0.5736], ["C", 0.0029, 0.8347, 0.572], ["C", 0.0009, 0.3344, 0.573], ["Si", 0.1665, 0.6666, 0.5325], ["Si", 0.3337, 0.0002, 0.5327], ["Si", 0.1664, 0.1667, 0.533], ["Si", 0.3335, 0.4996, 0.5324], ["Si", 0.4989, 0.8325, 0.5315], ["Si", 0.4994, 0.3329, 0.5321], ["Si", 0.6668, 0.6666, 0.532], ["Si", 0.8337, 0.0002, 0.5321], ["Si", 0.6664, 0.1661, 0.5318], ["Si", 0.8337, 0.5012, 0.5324], ["Si", 0.0007, 0.8336, 0.5321], ["Si", 0.0005, 0.3337, 0.5325], ["C", 0.1667, 0.5, 0.5188], ["C", 0.3333, 0.8333, 0.5188], ["C", 0.1667, 1.0, 0.5188], ["C", 0.3333, 0.3333, 0.5188], ["C", 0.5, 0.6667, 0.5188], ["C", 0.5, 0.1667, 0.5188], ["C", 0.6667, 0.5, 0.5188], ["C", 0.8333, 0.8333, 0.5188], ["C", 0.6667, 1.0, 0.5188], ["C", 0.8333, 0.3333, 0.5188], ["C", 0.0, 0.6667, 0.5188], ["C", 0.0, 0.1667, 0.5188], ["Si", 0.1667, 0.5, 0.4783], ["Si", 0.3333, 0.8333, 0.4783], ["Si", 0.1667, 1.0, 0.4783], ["Si", 0.3333, 0.3333, 0.4783], ["Si", 0.5, 0.6667, 0.4783], ["Si", 0.5, 0.1667, 0.4783], ["Si", 0.6667, 0.5, 0.4783], ["Si", 0.8333, 0.8333, 0.4783], ["Si", 0.6667, 1.0, 0.4783], ["Si", 0.8333, 0.3333, 0.4783], ["Si", 0.0, 0.6667, 0.4783], ["Si", 0.0, 0.1667, 0.4783], ["C", 0.1667, 0.6667, 0.4648], ["C", 0.3333, 0.0, 0.4648], ["C", 0.1667, 0.1667, 0.4648], ["C", 0.3333, 0.5, 0.4648], ["C", 0.5, 0.8333, 0.4648], ["C", 0.5, 0.3333, 0.4648], ["C", 0.6667, 0.6667, 0.4648], ["C", 0.8333, 0.0, 0.4648], ["C", 0.6667, 0.1667, 0.4648], ["C", 0.8333, 0.5, 0.4648], ["C", 0.0, 0.8333, 0.4648], ["C", 0.0, 0.3333, 0.4648], ["Si", 0.1667, 0.6667, 0.4244], ["Si", 0.3333, 0.0, 0.4244], ["Si", 0.1667, 0.1667, 0.4244], ["Si", 0.3333, 0.5, 0.4244], ["Si", 0.5, 0.8333, 0.4244], ["Si", 0.5, 0.3333, 0.4244], ["Si", 0.6667, 0.6667, 0.4244], ["Si", 0.8333, 0.0, 0.4244], ["Si", 0.6667, 0.1667, 0.4244], ["Si", 0.8333, 0.5, 0.4244], ["Si", 0.0, 0.8333, 0.4244], ["Si", 0.0, 0.3333, 0.4244], ["C", 1.0, 0.5, 0.4111], ["C", 0.1667, 0.8333, 0.4111], ["C", 0.0, 0.0, 0.4111], ["C", 0.1667, 0.3333, 0.4111], ["C", 0.3333, 0.6667, 0.4111], ["C", 0.3333, 0.1667, 0.4111], ["C", 0.5, 0.5, 0.4111], ["C", 0.6667, 0.8333, 0.4111], ["C", 0.5, 1.0, 0.4111], ["C", 0.6667, 0.3333, 0.4111], ["C", 0.8333, 0.6667, 0.4111], ["C", 0.8333, 0.1667, 0.4111], ["Si", 1.0, 0.5, 0.3706], ["Si", 0.1667, 0.8333, 0.3706], ["Si", 0.0, 0.0, 0.3706], ["Si", 0.1667, 0.3333, 0.3706], ["Si", 0.3333, 0.6667, 0.3706], ["Si", 0.3333, 0.1667, 0.3706], ["Si", 0.5, 0.5, 0.3706], ["Si", 0.6667, 0.8333, 0.3706], ["Si", 0.5, 1.0, 0.3706], ["Si", 0.6667, 0.3333, 0.3706], ["Si", 0.8333, 0.6667, 0.3706], ["Si", 0.8333, 0.1667, 0.3706], ["C", 0.1667, 0.6667, 0.3571], ["C", 0.3333, 0.0, 0.3571], ["C", 0.1667, 0.1667, 0.3571], ["C", 0.3333, 0.5, 0.3571], ["C", 0.5, 0.8333, 0.3571], ["C", 0.5, 0.3333, 0.3571], ["C", 0.6667, 0.6667, 0.3571], ["C", 0.8333, 0.0, 0.3571], ["C", 0.6667, 0.1667, 0.3571], ["C", 0.8333, 0.5, 0.3571], ["C", 0.0, 0.8333, 0.3571], ["C", 0.0, 0.3333, 0.3571], ["H", 0.1667, 0.6667, 0.3342], ["H", 0.3333, 0.0, 0.3342], ["H", 0.1667, 0.1667, 0.3342], ["H", 0.3333, 0.5, 0.3342], ["H", 0.5, 0.8333, 0.3342], ["H", 0.5, 0.3333, 0.3342], ["H", 0.6667, 0.6667, 0.3342], ["H", 0.8333, 0.0, 0.3342], ["H", 0.6667, 0.1667, 0.3342], ["H", 0.8333, 0.5, 0.3342], ["H", 0.0, 0.8333, 0.3342], ["H", 0.0, 0.3333, 0.3342], ["Si", 0.0011, 0.507, 0.9991], ["Si", 0.1682, 0.836, 0.0012], ["Si", 0.0022, 0.0034, 0.9992], ["Si", 0.1713, 0.3401, 0.9996], ["Si", 0.3363, 0.6748, 0.0015], ["Si", 0.3345, 0.1684, 0.9993], ["Si", 0.4945, 0.5019, 0.9987], ["Si", 0.668, 0.8401, 0.9988], ["Si", 0.4974, 0.9983, 0.0024], ["Si", 0.6704, 0.336, 0.0005], ["Si", 0.8331, 0.6702, 0.9996], ["Si", 0.8326, 0.1712, 0.0018], ["C", 0.1676, 0.6695, 0.0141], ["C", 0.3336, 0.0031, 0.0144], ["C", 0.1685, 0.171, 0.0127], ["C", 0.3335, 0.5056, 0.0139], ["C", 0.503, 0.8364, 0.0149], ["C", 0.5018, 0.3372, 0.012], ["C", 0.664, 0.6693, 0.0117], ["C", 0.8356, 0.0044, 0.013], ["C", 0.6646, 0.1672, 0.0143], ["C", 0.8335, 0.503, 0.0138], ["C", 0.0008, 0.837, 0.0136], ["C", 0.0019, 0.3379, 0.0125], ["Si", 0.1665, 0.6668, 0.0541], ["Si", 0.3331, 0.0005, 0.0543], ["Si", 0.1668, 0.1672, 0.0534], ["Si", 0.3335, 0.5011, 0.0539], ["Si", 0.5008, 0.8335, 0.0545], ["Si", 0.5005, 0.3344, 0.0532], ["Si", 0.6657, 0.6669, 0.053], ["Si", 0.8338, 0.0004, 0.0536], ["Si", 0.6661, 0.1667, 0.0544], ["Si", 0.8334, 0.5007, 0.0537], ["Si", 0.0001, 0.8341, 0.0537], ["Si", 0.0008, 0.3345, 0.0535], ["C", 0.1667, 0.5, 0.0672], ["C", 0.3333, 0.8333, 0.0672], ["C", 0.1667, 1.0, 0.0672], ["C", 0.3333, 0.3333, 0.0672], ["C", 0.5, 0.6667, 0.0672], ["C", 0.5, 0.1667, 0.0672], ["C", 0.6667, 0.5, 0.0672], ["C", 0.8333, 0.8333, 0.0672], ["C", 0.6667, 1.0, 0.0672], ["C", 0.8333, 0.3333, 0.0672], ["C", 0.0, 0.6667, 0.0672], ["C", 0.0, 0.1667, 0.0672], ["Si", 0.1667, 0.5, 0.1077], ["Si", 0.3333, 0.8333, 0.1077], ["Si", 0.1667, 1.0, 0.1077], ["Si", 0.3333, 0.3333, 0.1077], ["Si", 0.5, 0.6667, 0.1077], ["Si", 0.5, 0.1667, 0.1077], ["Si", 0.6667, 0.5, 0.1077], ["Si", 0.8333, 0.8333, 0.1077], ["Si", 0.6667, 1.0, 0.1077], ["Si", 0.8333, 0.3333, 0.1077], ["Si", 0.0, 0.6667, 0.1077], ["Si", 0.0, 0.1667, 0.1077], ["C", 0.1667, 0.6667, 0.1212], ["C", 0.3333, 0.0, 0.1212], ["C", 0.1667, 0.1667, 0.1212], ["C", 0.3333, 0.5, 0.1212], ["C", 0.5, 0.8333, 0.1212], ["C", 0.5, 0.3333, 0.1212], ["C", 0.6667, 0.6667, 0.1212], ["C", 0.8333, 0.0, 0.1212], ["C", 0.6667, 0.1667, 0.1212], ["C", 0.8333, 0.5, 0.1212], ["C", 0.0, 0.8333, 0.1212], ["C", 0.0, 0.3333, 0.1212], ["Si", 0.1667, 0.6667, 0.1615], ["Si", 0.3333, 0.0, 0.1615], ["Si", 0.1667, 0.1667, 0.1615], ["Si", 0.3333, 0.5, 0.1615], ["Si", 0.5, 0.8333, 0.1615], ["Si", 0.5, 0.3333, 0.1615], ["Si", 0.6667, 0.6667, 0.1615], ["Si", 0.8333, 0.0, 0.1615], ["Si", 0.6667, 0.1667, 0.1615], ["Si", 0.8333, 0.5, 0.1615], ["Si", 0.0, 0.8333, 0.1615], ["Si", 0.0, 0.3333, 0.1615], ["C", 1.0, 0.5, 0.1748], ["C", 0.1667, 0.8333, 0.1748], ["C", 0.0, 0.0, 0.1748], ["C", 0.1667, 0.3333, 0.1748], ["C", 0.3333, 0.6667, 0.1748], ["C", 0.3333, 0.1667, 0.1748], ["C", 0.5, 0.5, 0.1748], ["C", 0.6667, 0.8333, 0.1748], ["C", 0.5, 1.0, 0.1748], ["C", 0.6667, 0.3333, 0.1748], ["C", 0.8333, 0.6667, 0.1748], ["C", 0.8333, 0.1667, 0.1748], ["Si", 1.0, 0.5, 0.2153], ["Si", 0.1667, 0.8333, 0.2153], ["Si", 0.0, 0.0, 0.2153], ["Si", 0.1667, 0.3333, 0.2153], ["Si", 0.3333, 0.6667, 0.2153], ["Si", 0.3333, 0.1667, 0.2153], ["Si", 0.5, 0.5, 0.2153], ["Si", 0.6667, 0.8333, 0.2153], ["Si", 0.5, 1.0, 0.2153], ["Si", 0.6667, 0.3333, 0.2153], ["Si", 0.8333, 0.6667, 0.2153], ["Si", 0.8333, 0.1667, 0.2153], ["C", 0.1667, 0.6667, 0.2288], ["C", 0.3333, 0.0, 0.2288], ["C", 0.1667, 0.1667, 0.2288], ["C", 0.3333, 0.5, 0.2288], ["C", 0.5, 0.8333, 0.2288], ["C", 0.5, 0.3333, 0.2288], ["C", 0.6667, 0.6667, 0.2288], ["C", 0.8333, 0.0, 0.2288], ["C", 0.6667, 0.1667, 0.2288], ["C", 0.8333, 0.5, 0.2288], ["C", 0.0, 0.8333, 0.2288], ["C", 0.0, 0.3333, 0.2288], ["H", 0.1667, 0.6667, 0.2517], ["H", 0.3333, 0.0, 0.2517], ["H", 0.1667, 0.1667, 0.2517], ["H", 0.3333, 0.5, 0.2517], ["H", 0.5, 0.8333, 0.2517], ["H", 0.5, 0.3333, 0.2517], ["H", 0.6667, 0.6667, 0.2517], ["H", 0.8333, 0.0, 0.2517], ["H", 0.6667, 0.1667, 0.2517], ["H", 0.8333, 0.5, 0.2517], ["H", 0.0, 0.8333, 0.2517], ["H", 0.0, 0.3333, 0.2517], ["B", 0.3268, 0.4389, 0.9501], ["B", 0.5085, 0.378, 0.7813], ["O", 0.4157, 0.0277, 0.801], ["O", 0.103, 0.6641, 0.6586], ["O", 0.6747, 0.4275, 0.8513], ["O", 0.6382, 0.5031, 0.6704], ["O", 0.2452, 0.8036, 0.7125], ["O", 0.0928, 0.0347, 0.7204], ["O", 0.3865, 0.8513, 0.9247], ["O", 0.0806, 0.919, 0.9253], ["B", 0.5184, 0.6055, 0.7861], ["B", 0.4889, 0.9794, 0.909], ["O", 0.0588, 0.4018, 0.843], ["Sc", 0.9927, 0.6781, 0.9421], ["O", 0.6304, 0.2477, 0.8135], ["O", 0.4269, 0.2542, 0.7967], ["B", 0.407, 0.8356, 0.9534], ["O", 0.9988, 0.5209, 0.9649], ["O", 0.5185, 0.5013, 0.6209], ["O", 0.6124, 0.9773, 0.9003], ["O", 0.2349, 0.7563, 0.7889], ["B", 0.4941, 0.7293, 0.7451], ["O", 0.9009, 0.9866, 0.9186], ["O", 0.9342, 0.7693, 0.7986], ["O", 0.5444, 0.3749, 0.7538], ["O", 0.2435, 0.5842, 0.7008], ["O", 0.7138, 0.7465, 0.8387], ["B", 0.98, 0.5581, 0.6468], ["O", 0.0205, 0.8403, 0.6599], ["O", 0.641, 0.8302, 0.6191], ["O", 0.8566, 0.988, 0.721], ["B", 0.7748, 0.5363, 0.6788], ["O", 0.4066, 0.5615, 0.673], ["O", 0.4923, 0.722, 0.7149], ["O", 0.6158, 0.9093, 0.8308], ["O", 0.4561, 0.0841, 0.9073], ["O", 0.6884, 0.3218, 0.9655], ["B", 0.2158, 0.6837, 0.8863], ["O", 0.8261, 0.1619, 0.6202], ["O", 0.8489, 0.7106, 0.622], ["Sc", 0.4548, 0.8623, 0.7962], ["B", 0.136, 0.8166, 0.8565], ["O", 0.9306, 0.4718, 0.8732], ["O", 0.4687, 0.006, 0.7016], ["O", 0.3429, 0.183, 0.7281], ["O", 0.8455, 0.4886, 0.6589], ["Sc", 0.2888, 0.0064, 0.9376], ["O", 0.1639, 0.9239, 0.8388], ["O", 0.243, 0.7841, 0.865], ["B", 0.9666, 0.6098, 0.8875], ["O", 0.9864, 0.9715, 0.6215], ["O", 0.1421, 0.3482, 0.8875], ["O", 0.5199, 0.9766, 0.6201], ["B", 0.6264, 0.7847, 0.8269], ["O", 0.6664, 0.3213, 0.6192], ["O", 0.053, 0.7471, 0.7589], ["Sc", 0.7293, 0.3679, 0.8934], ["O", 0.4585, 0.4885, 0.9641], ["Sc", 0.7863, 0.2655, 0.6491], ["B", 0.3846, 0.6195, 0.6965], ["B", 0.6616, 0.3022, 0.8409], ["O", 0.0002, 0.0097, 0.9645], ["O", 0.9917, 0.7234, 0.8661], ["B", 0.4877, 0.2657, 0.7339], ["O", 0.5173, 0.7013, 0.8059], ["O", 0.2852, 0.6075, 0.8876], ["O", 0.1967, 0.3611, 0.9647], ["B", 0.1481, 0.7, 0.7653], ["Sc", 0.1723, 0.9156, 0.7971], ["O", 0.9924, 0.4922, 0.6218], ["Sc", 0.755, 0.0147, 0.9349], ["Sc", 0.723, 0.0552, 0.8623], ["O", 0.1672, 0.614, 0.746], ["O", 0.8362, 0.7527, 0.7508], ["Sc", 0.828, 0.6391, 0.8323], ["O", 0.846, 0.6062, 0.7019], ["O", 0.0026, 0.3574, 0.6686], ["B", 0.9522, 0.2405, 0.6857], ["B", 0.21, 0.0907, 0.74], ["O", 0.8164, 0.1835, 0.9662], ["O", 0.3329, 0.158, 0.9648], ["B", 0.5635, 0.8904, 0.6333], ["B", 0.5435, 0.1528, 0.6952], ["B", 0.4894, 0.1733, 0.8037], ["O", 0.7682, 0.2542, 0.9233], ["O", 0.8507, 0.5752, 0.9071], ["B", 0.9275, 0.7499, 0.7693], ["O", 0.6786, 0.2156, 0.861], ["O", 0.1614, 0.8379, 0.621], ["B", 0.9955, 0.0856, 0.7158], ["O", 0.5564, 0.5086, 0.7952], ["O", 0.1859, 0.0494, 0.7671], ["Sc", 0.5135, 0.3225, 0.6431], ["O", 0.3302, 0.6598, 0.6209], ["O", 0.1766, 0.3548, 0.6221], ["O", 0.6698, 0.8652, 0.9645], ["O", 0.3274, 0.4709, 0.922], ["B", 0.3291, 0.9063, 0.6919], ["O", 0.5839, 0.2489, 0.7178], ["O", 0.7484, 0.799, 0.6813], ["O", 0.5821, 0.2055, 0.6686], ["B", 0.1463, 0.8192, 0.6518], ["B", 0.2477, 0.4739, 0.8994], ["Sc", 0.8972, 0.8052, 0.7096], ["B", 0.7624, 0.2656, 0.9516], ["B", 0.977, 0.4684, 0.844], ["O", 0.5502, 0.8583, 0.6612], ["B", 0.0434, 0.3074, 0.8653], ["O", 0.5225, 0.8533, 0.7577], ["O", 0.4794, 0.9728, 0.9668], ["O", 0.1009, 0.6564, 0.9044], ["Sc", 0.606, 0.6661, 0.6525], ["Sc", 0.6789, 0.9302, 0.6958], ["O", 0.0435, 0.2175, 0.7032], ["B", 0.9562, 0.8443, 0.6345], ["O", 0.4732, 0.6064, 0.7589], ["O", 0.8036, 0.1433, 0.6836], ["O", 0.9274, 0.172, 0.8656], ["O", 0.9391, 0.5284, 0.8236], ["B", 0.9937, 0.9694, 0.9355], ["O", 0.8425, 0.6784, 0.9655], ["O", 0.277, 0.9171, 0.6668], ["O", 0.3461, 0.18, 0.6216], ["B", 0.2124, 0.6676, 0.7192], ["O", 0.1776, 0.8347, 0.9664], ["O", 0.3518, 0.7046, 0.9662], ["Sc", 0.2062, 0.5063, 0.6491]]}, "structure_after_r2scan": {"lattice_angstrom": [[9.228, 5.328, 0.0], [-9.228, 5.328, 0.0], [0.0, 0.0, 46.77]], "sites_fractional": [["Si", 0.9986, 0.4985, 0.5858], ["Si", 0.1691, 0.8334, 0.5865], ["Si", 0.9982, 0.9963, 0.5859], ["Si", 0.1678, 0.334, 0.5871], ["Si", 0.3314, 0.6617, 0.5861], ["Si", 0.3337, 0.1663, 0.5872], ["Si", 0.5009, 0.4985, 0.5858], ["Si", 0.6627, 0.8324, 0.5838], ["Si", 0.5023, 0.9955, 0.5853], ["Si", 0.6653, 0.3294, 0.5846], ["Si", 0.8357, 0.6738, 0.5858], ["Si", 0.833, 0.1653, 0.5857], ["C", 0.1654, 0.6647, 0.5731], ["C", 0.3357, 0.9997, 0.5735], ["C", 0.1651, 0.1651, 0.5738], ["C", 0.3343, 0.4978, 0.5724], ["C", 0.4962, 0.829, 0.5712], ["C", 0.5, 0.3323, 0.5722], ["C", 0.667, 0.6672, 0.5726], ["C", 0.8327, 0.9984, 0.5726], ["C", 0.6664, 0.1641, 0.5718], ["C", 0.833, 0.5022, 0.5737], ["C", 0.003, 0.8336, 0.5719], ["C", 0.0002, 0.3334, 0.5729], ["Si", 0.1664, 0.6662, 0.5324], ["Si", 0.334, 0.0001, 0.5327], ["Si", 0.1664, 0.1665, 0.5328], ["Si", 0.3335, 0.4994, 0.5323], ["Si", 0.4987, 0.8322, 0.5316], ["Si", 0.4995, 0.3329, 0.5321], ["Si", 0.6667, 0.6666, 0.532], ["Si", 0.8334, 0.9999, 0.5321], ["Si", 0.6662, 0.1658, 0.5319], ["Si", 0.8336, 0.501, 0.5324], ["Si", 0.0007, 0.8334, 0.532], ["Si", 0.0004, 0.3335, 0.5324], ["C", 0.1667, 0.5, 0.5188], ["C", 0.3333, 0.8333, 0.5188], ["C", 0.1667, 1.0, 0.5188], ["C", 0.3333, 0.3333, 0.5188], ["C", 0.5, 0.6667, 0.5188], ["C", 0.5, 0.1667, 0.5188], ["C", 0.6667, 0.5, 0.5188], ["C", 0.8333, 0.8333, 0.5188], ["C", 0.6667, 1.0, 0.5188], ["C", 0.8333, 0.3333, 0.5188], ["C", 0.0, 0.6667, 0.5188], ["C", 0.0, 0.1667, 0.5188], ["Si", 0.1667, 0.5, 0.4783], ["Si", 0.3333, 0.8333, 0.4783], ["Si", 0.1667, 1.0, 0.4783], ["Si", 0.3333, 0.3333, 0.4783], ["Si", 0.5, 0.6667, 0.4783], ["Si", 0.5, 0.1667, 0.4783], ["Si", 0.6667, 0.5, 0.4783], ["Si", 0.8333, 0.8333, 0.4783], ["Si", 0.6667, 1.0, 0.4783], ["Si", 0.8333, 0.3333, 0.4783], ["Si", 0.0, 0.6667, 0.4783], ["Si", 0.0, 0.1667, 0.4783], ["C", 0.1667, 0.6667, 0.4648], ["C", 0.3333, 0.0, 0.4648], ["C", 0.1667, 0.1667, 0.4648], ["C", 0.3333, 0.5, 0.4648], ["C", 0.5, 0.8333, 0.4648], ["C", 0.5, 0.3333, 0.4648], ["C", 0.6667, 0.6667, 0.4648], ["C", 0.8333, 0.0, 0.4648], ["C", 0.6667, 0.1667, 0.4648], ["C", 0.8333, 0.5, 0.4648], ["C", 0.0, 0.8333, 0.4648], ["C", 0.0, 0.3333, 0.4648], ["Si", 0.1667, 0.6667, 0.4244], ["Si", 0.3333, 0.0, 0.4244], ["Si", 0.1667, 0.1667, 0.4244], ["Si", 0.3333, 0.5, 0.4244], ["Si", 0.5, 0.8333, 0.4244], ["Si", 0.5, 0.3333, 0.4244], ["Si", 0.6667, 0.6667, 0.4244], ["Si", 0.8333, 0.0, 0.4244], ["Si", 0.6667, 0.1667, 0.4244], ["Si", 0.8333, 0.5, 0.4244], ["Si", 0.0, 0.8333, 0.4244], ["Si", 0.0, 0.3333, 0.4244], ["C", 1.0, 0.5, 0.4111], ["C", 0.1667, 0.8333, 0.4111], ["C", 0.0, 0.0, 0.4111], ["C", 0.1667, 0.3333, 0.4111], ["C", 0.3333, 0.6667, 0.4111], ["C", 0.3333, 0.1667, 0.4111], ["C", 0.5, 0.5, 0.4111], ["C", 0.6667, 0.8333, 0.4111], ["C", 0.5, 1.0, 0.4111], ["C", 0.6667, 0.3333, 0.4111], ["C", 0.8333, 0.6667, 0.4111], ["C", 0.8333, 0.1667, 0.4111], ["Si", 1.0, 0.5, 0.3706], ["Si", 0.1667, 0.8333, 0.3706], ["Si", 0.0, 0.0, 0.3706], ["Si", 0.1667, 0.3333, 0.3706], ["Si", 0.3333, 0.6667, 0.3706], ["Si", 0.3333, 0.1667, 0.3706], ["Si", 0.5, 0.5, 0.3706], ["Si", 0.6667, 0.8333, 0.3706], ["Si", 0.5, 1.0, 0.3706], ["Si", 0.6667, 0.3333, 0.3706], ["Si", 0.8333, 0.6667, 0.3706], ["Si", 0.8333, 0.1667, 0.3706], ["C", 0.1667, 0.6667, 0.3571], ["C", 0.3333, 0.0, 0.3571], ["C", 0.1667, 0.1667, 0.3571], ["C", 0.3333, 0.5, 0.3571], ["C", 0.5, 0.8333, 0.3571], ["C", 0.5, 0.3333, 0.3571], ["C", 0.6667, 0.6667, 0.3571], ["C", 0.8333, 0.0, 0.3571], ["C", 0.6667, 0.1667, 0.3571], ["C", 0.8333, 0.5, 0.3571], ["C", 0.0, 0.8333, 0.3571], ["C", 0.0, 0.3333, 0.3571], ["H", 0.1667, 0.6667, 0.3342], ["H", 0.3333, 0.0, 0.3342], ["H", 0.1667, 0.1667, 0.3342], ["H", 0.3333, 0.5, 0.3342], ["H", 0.5, 0.8333, 0.3342], ["H", 0.5, 0.3333, 0.3342], ["H", 0.6667, 0.6667, 0.3342], ["H", 0.8333, 0.0, 0.3342], ["H", 0.6667, 0.1667, 0.3342], ["H", 0.8333, 0.5, 0.3342], ["H", 0.0, 0.8333, 0.3342], ["H", 0.0, 0.3333, 0.3342], ["Si", 0.0006, 0.5037, 0.9995], ["Si", 0.1671, 0.8329, 0.001], ["Si", 0.0017, 0.0009, 0.9989], ["Si", 0.1708, 0.3375, 0.9998], ["Si", 0.3353, 0.6719, 0.0014], ["Si", 0.3338, 0.1659, 0.9992], ["Si", 0.4946, 0.499, 0.9988], ["Si", 0.667, 0.8377, 0.9988], ["Si", 0.4965, 0.9957, 0.0023], ["Si", 0.6707, 0.333, 0.0002], ["Si", 0.8325, 0.6676, 0.9994], ["Si", 0.8333, 0.1683, 0.0024], ["C", 0.1672, 0.6671, 0.0141], ["C", 0.3328, 0.0007, 0.0141], ["C", 0.1678, 0.1684, 0.0125], ["C", 0.3336, 0.5036, 0.0138], ["C", 0.502, 0.8341, 0.0147], ["C", 0.502, 0.3345, 0.0117], ["C", 0.6637, 0.6671, 0.0115], ["C", 0.8356, 0.0017, 0.013], ["C", 0.6641, 0.1644, 0.0142], ["C", 0.8328, 0.5006, 0.0136], ["C", 0.0002, 0.8348, 0.0132], ["C", 0.002, 0.3357, 0.0127], ["Si", 0.1665, 0.6664, 0.0541], ["Si", 0.3329, 0.0001, 0.0541], ["Si", 0.1666, 0.1666, 0.0533], ["Si", 0.3335, 0.5009, 0.0539], ["Si", 0.5006, 0.8331, 0.0544], ["Si", 0.5007, 0.3339, 0.0531], ["Si", 0.6657, 0.6665, 0.0529], ["Si", 0.8338, 0.9999, 0.0537], ["Si", 0.6657, 0.1661, 0.0544], ["Si", 0.8332, 0.5003, 0.0537], ["Si", 0.0001, 0.8337, 0.0536], ["Si", 0.0011, 0.3342, 0.0536], ["C", 0.1667, 0.5, 0.0672], ["C", 0.3333, 0.8333, 0.0672], ["C", 0.1667, 1.0, 0.0672], ["C", 0.3333, 0.3333, 0.0672], ["C", 0.5, 0.6667, 0.0672], ["C", 0.5, 0.1667, 0.0672], ["C", 0.6667, 0.5, 0.0672], ["C", 0.8333, 0.8333, 0.0672], ["C", 0.6667, 1.0, 0.0672], ["C", 0.8333, 0.3333, 0.0672], ["C", 0.0, 0.6667, 0.0672], ["C", 0.0, 0.1667, 0.0672], ["Si", 0.1667, 0.5, 0.1077], ["Si", 0.3333, 0.8333, 0.1077], ["Si", 0.1667, 1.0, 0.1077], ["Si", 0.3333, 0.3333, 0.1077], ["Si", 0.5, 0.6667, 0.1077], ["Si", 0.5, 0.1667, 0.1077], ["Si", 0.6667, 0.5, 0.1077], ["Si", 0.8333, 0.8333, 0.1077], ["Si", 0.6667, 1.0, 0.1077], ["Si", 0.8333, 0.3333, 0.1077], ["Si", 0.0, 0.6667, 0.1077], ["Si", 0.0, 0.1667, 0.1077], ["C", 0.1667, 0.6667, 0.1212], ["C", 0.3333, 0.0, 0.1212], ["C", 0.1667, 0.1667, 0.1212], ["C", 0.3333, 0.5, 0.1212], ["C", 0.5, 0.8333, 0.1212], ["C", 0.5, 0.3333, 0.1212], ["C", 0.6667, 0.6667, 0.1212], ["C", 0.8333, 0.0, 0.1212], ["C", 0.6667, 0.1667, 0.1212], ["C", 0.8333, 0.5, 0.1212], ["C", 0.0, 0.8333, 0.1212], ["C", 0.0, 0.3333, 0.1212], ["Si", 0.1667, 0.6667, 0.1615], ["Si", 0.3333, 0.0, 0.1615], ["Si", 0.1667, 0.1667, 0.1615], ["Si", 0.3333, 0.5, 0.1615], ["Si", 0.5, 0.8333, 0.1615], ["Si", 0.5, 0.3333, 0.1615], ["Si", 0.6667, 0.6667, 0.1615], ["Si", 0.8333, 0.0, 0.1615], ["Si", 0.6667, 0.1667, 0.1615], ["Si", 0.8333, 0.5, 0.1615], ["Si", 0.0, 0.8333, 0.1615], ["Si", 0.0, 0.3333, 0.1615], ["C", 1.0, 0.5, 0.1748], ["C", 0.1667, 0.8333, 0.1748], ["C", 0.0, 0.0, 0.1748], ["C", 0.1667, 0.3333, 0.1748], ["C", 0.3333, 0.6667, 0.1748], ["C", 0.3333, 0.1667, 0.1748], ["C", 0.5, 0.5, 0.1748], ["C", 0.6667, 0.8333, 0.1748], ["C", 0.5, 1.0, 0.1748], ["C", 0.6667, 0.3333, 0.1748], ["C", 0.8333, 0.6667, 0.1748], ["C", 0.8333, 0.1667, 0.1748], ["Si", 1.0, 0.5, 0.2153], ["Si", 0.1667, 0.8333, 0.2153], ["Si", 0.0, 0.0, 0.2153], ["Si", 0.1667, 0.3333, 0.2153], ["Si", 0.3333, 0.6667, 0.2153], ["Si", 0.3333, 0.1667, 0.2153], ["Si", 0.5, 0.5, 0.2153], ["Si", 0.6667, 0.8333, 0.2153], ["Si", 0.5, 1.0, 0.2153], ["Si", 0.6667, 0.3333, 0.2153], ["Si", 0.8333, 0.6667, 0.2153], ["Si", 0.8333, 0.1667, 0.2153], ["C", 0.1667, 0.6667, 0.2288], ["C", 0.3333, 0.0, 0.2288], ["C", 0.1667, 0.1667, 0.2288], ["C", 0.3333, 0.5, 0.2288], ["C", 0.5, 0.8333, 0.2288], ["C", 0.5, 0.3333, 0.2288], ["C", 0.6667, 0.6667, 0.2288], ["C", 0.8333, 0.0, 0.2288], ["C", 0.6667, 0.1667, 0.2288], ["C", 0.8333, 0.5, 0.2288], ["C", 0.0, 0.8333, 0.2288], ["C", 0.0, 0.3333, 0.2288], ["H", 0.1667, 0.6667, 0.2517], ["H", 0.3333, 0.0, 0.2517], ["H", 0.1667, 0.1667, 0.2517], ["H", 0.3333, 0.5, 0.2517], ["H", 0.5, 0.8333, 0.2517], ["H", 0.5, 0.3333, 0.2517], ["H", 0.6667, 0.6667, 0.2517], ["H", 0.8333, 0.0, 0.2517], ["H", 0.6667, 0.1667, 0.2517], ["H", 0.8333, 0.5, 0.2517], ["H", 0.0, 0.8333, 0.2517], ["H", 0.0, 0.3333, 0.2517], ["B", 0.3265, 0.4258, 0.9503], ["B", 0.4096, 0.2958, 0.7862], ["O", 0.4122, 0.9906, 0.8081], ["O", 0.1037, 0.6611, 0.6586], ["O", 0.6643, 0.4067, 0.853], ["O", 0.6406, 0.5066, 0.6695], ["O", 0.2483, 0.7996, 0.713], ["O", 0.0364, 0.9899, 0.7229], ["O", 0.3806, 0.8477, 0.9244], ["O", 0.0812, 0.9125, 0.9249], ["B", 0.453, 0.5463, 0.7875], ["B", 0.4886, 0.9742, 0.9092], ["O", 0.0479, 0.3728, 0.844], ["Sc", 0.9891, 0.6662, 0.9425], ["O", 0.6046, 0.2381, 0.8133], ["O", 0.3611, 0.1755, 0.8039], ["B", 0.4022, 0.8308, 0.9534], ["O", 0.9981, 0.5141, 0.9651], ["O", 0.5162, 0.5003, 0.6209], ["O", 0.6076, 0.9656, 0.9002], ["O", 0.204, 0.7425, 0.7888], ["B", 0.4687, 0.6981, 0.7466], ["O", 0.8933, 0.9681, 0.9181], ["O", 0.94, 0.7527, 0.8022], ["O", 0.4492, 0.294, 0.759], ["O", 0.2334, 0.5746, 0.701], ["O", 0.6885, 0.6946, 0.8354], ["B", 0.9798, 0.5563, 0.6471], ["O", 0.023, 0.8381, 0.6584], ["O", 0.6386, 0.8279, 0.6195], ["O", 0.8134, 0.9749, 0.7262], ["B", 0.7746, 0.5369, 0.6787], ["O", 0.397, 0.5475, 0.6736], ["O", 0.4774, 0.7002, 0.7166], ["O", 0.5983, 0.8659, 0.8319], ["O", 0.4656, 0.0865, 0.9076], ["O", 0.6906, 0.3158, 0.9649], ["B", 0.2056, 0.653, 0.8879], ["O", 0.8256, 0.1621, 0.62], ["O", 0.8489, 0.7088, 0.6215], ["Sc", 0.4208, 0.8144, 0.7989], ["B", 0.1266, 0.7904, 0.8598], ["O", 0.9165, 0.4379, 0.8743], ["O", 0.4721, 0.0006, 0.701], ["O", 0.2905, 0.1211, 0.7245], ["O", 0.8466, 0.4873, 0.6597], ["Sc", 0.2883, 0.0024, 0.938], ["O", 0.1561, 0.9041, 0.8437], ["O", 0.2328, 0.7544, 0.8668], ["B", 0.9541, 0.5729, 0.8893], ["O", 0.9858, 0.9694, 0.6209], ["O", 0.1327, 0.3171, 0.888], ["O", 0.5181, 0.9742, 0.6204], ["B", 0.6005, 0.7389, 0.8265], ["O", 0.664, 0.3191, 0.6196], ["O", 0.0033, 0.6951, 0.7578], ["Sc", 0.7071, 0.3348, 0.8946], ["O", 0.4588, 0.4819, 0.9639], ["Sc", 0.7831, 0.2617, 0.6489], ["B", 0.3724, 0.6031, 0.6971], ["B", 0.6489, 0.2834, 0.841], ["O", 0.999, 0.0045, 0.9638], ["O", 0.9822, 0.6919, 0.8682], ["B", 0.4265, 0.2134, 0.7349], ["O", 0.481, 0.6556, 0.807], ["O", 0.2753, 0.5773, 0.8885], ["O", 0.196, 0.3561, 0.9647], ["B", 0.1189, 0.6796, 0.765], ["Sc", 0.1689, 0.9124, 0.8019], ["O", 0.9905, 0.4878, 0.6222], ["Sc", 0.7573, 0.0103, 0.9352], ["Sc", 0.7089, 0.0277, 0.8615], ["O", 0.1568, 0.6063, 0.7458], ["O", 0.8008, 0.7272, 0.7591], ["Sc", 0.8251, 0.6129, 0.835], ["O", 0.8391, 0.6032, 0.7027], ["O", 0.9968, 0.3436, 0.6697], ["B", 0.9379, 0.2248, 0.6864], ["B", 0.1632, 0.0393, 0.7391], ["O", 0.8202, 0.1783, 0.9667], ["O", 0.3318, 0.1549, 0.9645], ["B", 0.5549, 0.8823, 0.6332], ["B", 0.5331, 0.1503, 0.6959], ["B", 0.4634, 0.1336, 0.8086], ["O", 0.7662, 0.235, 0.9237], ["O", 0.8386, 0.5411, 0.9084], ["B", 0.9077, 0.7249, 0.7734], ["O", 0.6686, 0.1921, 0.859], ["O", 0.1685, 0.8355, 0.6208], ["B", 0.9524, 0.059, 0.7188], ["O", 0.4286, 0.4194, 0.7985], ["O", 0.1548, 0.005, 0.7665], ["Sc", 0.5109, 0.3228, 0.643], ["O", 0.3292, 0.6545, 0.6208], ["O", 0.1728, 0.3496, 0.6216], ["O", 0.6674, 0.8618, 0.9644], ["O", 0.3249, 0.4398, 0.9212], ["B", 0.3279, 0.9011, 0.6921], ["O", 0.5421, 0.2345, 0.7192], ["O", 0.7283, 0.7912, 0.6845], ["O", 0.5826, 0.2111, 0.6704], ["B", 0.1465, 0.8179, 0.6513], ["B", 0.24, 0.4428, 0.8997], ["Sc", 0.8457, 0.7764, 0.717], ["B", 0.7636, 0.256, 0.9521], ["B", 0.9627, 0.4352, 0.8454], ["O", 0.5333, 0.8416, 0.6609], ["B", 0.0317, 0.2778, 0.8663], ["O", 0.4899, 0.8168, 0.7605], ["O", 0.4752, 0.9685, 0.9663], ["O", 0.0898, 0.6223, 0.9058], ["Sc", 0.5977, 0.6638, 0.6527], ["Sc", 0.653, 0.9239, 0.6965], ["O", 0.0159, 0.1909, 0.7057], ["B", 0.9562, 0.8424, 0.6338], ["O", 0.4403, 0.569, 0.7593], ["O", 0.7891, 0.1306, 0.6829], ["O", 0.9131, 0.1436, 0.8659], ["O", 0.9217, 0.4919, 0.8247], ["B", 0.9906, 0.959, 0.9352], ["O", 0.8416, 0.6734, 0.9651], ["O", 0.2767, 0.9131, 0.6673], ["O", 0.3465, 0.18, 0.6215], ["B", 0.2065, 0.6607, 0.7193], ["O", 0.1755, 0.8286, 0.966], ["O", 0.3498, 0.7, 0.9658], ["Sc", 0.2, 0.4986, 0.6481]]}, "definitions": "The barrier for holes is the channel's valence edge less the insulator's, and that for electrons is the insulator's conduction edge less the channel's. By our own rule, the glass's valence edge passes over one filled level for every 20 anions, which in oxides usually puts it 0.2 to 0.7 eV under the highest, and with nitrogen can put it further. Its conduction edge passes over up to as many empty levels that are spread over fewer than ten atoms.", "run_times": ["r²SCAN and HSE06 on the channel's crystal (8 atoms): 8 s on 16 vCPUs (Intel Xeon).", "melt, quench and vibrations of the glass with PET-MAD, 6 runs (125 atoms): 2,438 to 2,941 s each on 4 vCPUs (AMD EPYC).", "r²SCAN relaxation of the glass in the DFT code, 6 runs (125 atoms): 363 to 1,267 s each on 16 vCPUs (AMD EPYC, Intel Xeon).", "levels of the glass in the DFT code, once with HSE06 and twice with dielectric-dependent PBE0, 6 runs (125 atoms): 294 to 540 s each on 16 vCPUs (AMD EPYC).", "melt and quench of the insulator on the channel with PET-MAD, 10 runs (295 atoms): 1,328 to 2,166 s each on 16 vCPUs (AMD EPYC).", "r²SCAN relaxation of the stack in the DFT code, 10 runs (391 atoms): 199 to 843 s each on 16 vCPUs (Intel Xeon)."]}